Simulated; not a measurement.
{"fragment": "Al(CH3)Cl2", "formula": "AlCH3Cl2", "face": "RuAl(110)", "about": "Part of a network of reactions for the thermal atomic layer deposition of RuAl on itself. The slab was cut from the crystal at rev-vdW-DF2's lattice (a = 2.993 Å), and is 6.3 Å thick, with its lowest 50% of atoms held and Al and Ru outermost. In rev-vdW-DF2 its surface energy is 42% above that of the lowest face that was tried, (100), at chemical potentials midway between those of the film's equilibria with its two neighbouring solids. In rev-vdW-DF2's tests of this slab with Cl, CO and an adatom, a finer k-mesh than the energies' moved an energy of adsorption by up to 0.007 eV (0.4%), a wider cell (where the site was the same) by 0.01 eV (0.6%), and more held layers by 0.05 eV (2.7%), where the percentages are of those energies' mean size. The clean slab has no moment in rev-vdW-DF2, but r²SCAN+rVV10 has a magnetic state that is 1 meV an atom lower, which isn't used.", "method": "Plane-wave PAW DFT. rev-vdW-DF2 made the structures and vibrations, from starts that learned potentials proposed, and r²SCAN+rVV10, optB88-vdW and RPBE are single points on those structures. optB88-vdW is close kin to rev-vdW-DF2, so their agreement shows little, and RPBE has no dispersion, so it binds large fragments too weakly. A star marks what is adsorbed. Each fragment is alone in its cell on a clean face, where a film that grows is crowded and rough. Energies are electronic, with no zero-point energy unless they say so. The slab is Al32Ru32, with its lowest 32 atoms held, in a cell of 1.01 nm² by 25 Å, with a dipole correction. Its k-mesh is 2×2 shifted for structures and 3×3 for energies, which are extrapolated from a Gaussian smearing of 0.2 eV. Each energy had a search for lower electronic states. rev-vdW-DF2's also tested for a magnet, and the other methods have spin only where it found one. Free molecules and solids were relaxed in rev-vdW-DF2 too, in cells and meshes of their own, and each method has one cutoff for them and the slab. Atoms count as bonded within 1.22 times the sum of their covalent radii plus 0.1 Å, and hollows of different stacking aren't told apart. Wavenumbers are with the slab held still, so by the reduced mass the stretch of a bond to one of its atoms is too low, by up to about half where that atom is much the lighter.", "search": "The learned potential PET-MAD relaxed 112 starts, which were made by docking it at random sites. It then tried 64 changes to the lowest. Another learned potential relaxed 144 more starts. DFT relaxed 4 of the proposed structures.", "known_errors": ["Against 9 binding energies of H, O and small molecules on Ru, Rh and Ir, derived from measurements, the mean absolute error was 0.33 eV (29% of the mean size) in rev-vdW-DF2, 0.49 (43%) in r²SCAN+rVV10, 0.33 (29%) in optB88-vdW and 0.29 (25%) in RPBE. In rev-vdW-DF2, all of them were too strong. RPBE's error is mostly that of NH₃ and two alkanes, which it binds too weakly or not at all. In rev-vdW-DF2, 7 differences between them of over 0.2 eV (0.61 on average) were 25% off, and 100% had the right sign. So rev-vdW-DF2 missed our pass mark (0.2 eV and 25%, with differences under 50% off and 85% right in sign). Trends between faces are barely tested. No measured case had a halogen, a precursor or a large ligand, or was on Mo or a compound.", "In all 26 whole reactions that were checked against tabulated enthalpies (of metal halides, carbonyls and RuO₄), all four methods put the way from the gaseous precursor to the film too far uphill, by a mean 1.6 to 1.9 eV a molecule (47% to 57% of the mean size). Their spread doesn't show this error, and how it's shared among the steps is unknown.", "A random 75 early fragments were searched again, about three times as hard and from another seed. In rev-vdW-DF2 that found a state over 0.1 eV lower (3% of a mean formation energy) in 6 of them, by at most 0.8 eV. The larger ones among them had had about 50 to 65 starts on PET-MAD, where later ones have 112."], "first_starts_that_became_something_else_on_PET-MAD": {"Al(CH3)Cl* + Cl*": 46, "Al(CH3)* + 2 Cl*": 5, "AlCl2* + CH3*": 1}, "adsorption_energy_eV": {"reaction": "Al(CH3)Cl2(g) → Al(CH3)Cl2*", "rev-vdW-DF2": -2.13, "r²SCAN+rVV10": -2.42, "optB88-vdW": -2.11, "RPBE": -1.07, "range": "1.35 eV, 70% of their mean size (0.31 eV without RPBE)", "signs": "agree"}, "formation_energy_eV": {"reaction": "Al(solid) + CH4(g) + 2 HCl(g) → Al(CH3)Cl2* + 1.5 H2(g)", "rev-vdW-DF2": -3.67, "r²SCAN+rVV10": -3.97, "optB88-vdW": -3.89, "RPBE": -2.49, "range": "1.48 eV, 42% of their mean size (0.30 eV without RPBE)", "signs": "agree"}, "desorption": {"about": "Whole, by detailed balance with an ideal gas, assuming that every collision sticks with no barrier, on 15 sites a nm². It may react sooner. The adsorbate's atoms vibrate harmonically on a rigid slab, with imaginary modes and those under 50 cm⁻¹ raised to that, which understates the entropy of what is loosely bound.", "°C": [200, 300, 400], "rev-vdW-DF2_zero_point_change_on_adsorbing_eV": 0.01, "free_energy_of_adsorption_at_10_Pa_eV": {"rev-vdW-DF2": [-0.81, -0.55, -0.29], "r²SCAN+rVV10": [-1.09, -0.83, -0.57], "optB88-vdW": [-0.79, -0.53, -0.26], "RPBE": [0.25, 0.52, 0.78]}, "log10_rate_constant_per_s": {"rev-vdW-DF2": [-4.7, -1.0, 1.7], "r²SCAN+rVV10": [-7.8, -3.5, -0.5], "optB88-vdW": [-4.5, -0.8, 1.8], "RPBE": [6.6, 8.4, 9.6], "range": [14.4, 11.9, 10.1], "range_without_RPBE": [3.3, 2.7, 2.3]}}, "in_rev-vdW-DF2": {"bonded": "Al to 1 Al and 2 Ru; Cl to 1 Ru (×2)", "bonds_to_the_slab_Å": {"Al1–Ru(s)": [2.7, 2.7], "Al1–Al(s)": [2.74], "Cl6–Ru(s)": [2.56], "Cl7–Ru(s)": [2.56]}, "own_bonds_Å": {"Al1–C2": 1.96, "C2–H3": 1.1, "C2–H4": 1.1, "C2–H5": 1.1, "Al1–Cl6": 2.24, "Al1–Cl7": 2.24}, "bader_charge_e": -0.11, "bader_charges_e": {"Al1": 2.02, "C2": -0.71, "H3": -0.0, "H4": -0.0, "H5": 0.01, "Cl6": -0.72, "Cl7": -0.72}, "work_function_eV": {"clean": 4.91, "with_it": 5.04}, "d_band_centre_of_the_bonded_atoms_when_clean_eV": -0.83, "largest_move_of_a_slab_atom_Å": 0.18, "wavenumbers_cm-1": "47 55 58 103 120 127 138 165 167 229 329 395 622 651 672 1170 1389 1391 2921 3001 3002", "poses_and_their_eV_above_it_on_the_structures_mesh": [["Al to 1 Al and 2 Ru; Cl to 1 Ru (×2)", 0.0], ["Al to 1 Al and 2 Ru; Cl to 1 Al; Cl to 1 Ru", 0.12], ["Al to 1 Al and 2 Ru; Cl to 1 Ru; Cl to 1 Al", 0.12]], "structure_Å": "Al1 0.00 0.00 2.23; C2 -1.30 0.92 3.37; H3 -2.32 0.55 3.19; H4 -1.29 2.01 3.18; H5 -1.06 0.76 4.44; Cl6 2.06 0.80 2.61; Cl7 -0.07 -2.21 2.61; Al(s) -1.18 0.84 -0.09; Ru(s) -0.38 -1.65 0.13; Ru(s) 1.43 0.90 0.13"}, "run_times": ["a search for a fragment's poses with the learned potential PET-MAD (71 atoms): 451 s on 16 vCPUs (Intel Xeon).", "relaxations with a learned potential, and not DFT (71 atoms): 15 s on one shared H100.", "rev-vdW-DF2 relaxation of a slab, 5 runs (64 to 71 atoms): 22 to 173 s each on 16 vCPUs (AMD EPYC, Intel Xeon).", "rev-vdW-DF2 single point on a slab, with a search for lower electronic states, 3 runs (64 to 71 atoms): 15 to 615 s each on 16 vCPUs (AMD EPYC, Intel Xeon).", "r²SCAN+rVV10 single point on a slab, with a search for lower electronic states, 2 runs (64 to 71 atoms): 152 to 202 s each on 16 vCPUs (Intel Xeon).", "optB88-vdW single point on a slab, with a search for lower electronic states, 2 runs (64 to 71 atoms): 29 to 38 s each on 16 vCPUs (AMD EPYC).", "RPBE single point on a slab, with a search for lower electronic states, 2 runs (64 to 71 atoms): 24 to 61 s each on 16 vCPUs (AMD EPYC, Intel Xeon).", "rev-vdW-DF2 force constants of an adsorbate by finite differences in the DFT code, 2 runs (71 atoms): 323 to 497 s each on 16 vCPUs (Intel Xeon)."]}